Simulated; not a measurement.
{"formula": "In3GaF6", "space_group": "Fmmm", "property": "Seebeck coefficient against doping and temperature", "of": {"carriers": "electrons"}, "method": {"name": "Boltzmann equation at a constant relaxation time, on r²SCAN's bands with spin–orbit coupling", "program": "The DFT code and BoltzTraP2 26.3.1", "known_error": "In our only tests with gaps over 1 eV in r²SCAN, on three oxides and TiCoSb, whose gaps reach 2.2 eV, it fell short of all 14 measured coefficients, typically by a third."}, "notes": ["BoltzTraP2 interpolated the bands from 409 k-points that symmetry leaves distinct, and misses further points near the edges by about 1 meV.", "Each mass is that of one parabolic band with as many electrons and the same conductivity or Seebeck coefficient.", "While one sign of carrier conducts, the coefficient depends on how the relaxation time changes with energy, and not on its length. The second set of values has scattering in proportion to the density of states, which in doped crystals missed measurements by more, nearly always falling short, and sometimes had the wrong sign.", "The highest power factor is sought among the dopings of 10¹⁷ to 10²¹ per cm³ that give the coefficient the carriers' own sign, and leave the Fermi level within 0.5 eV of the gap.", "Doping only moves the Fermi level in the static crystal's bands, which is crude at 10²¹ per cm³. Phonon drag and polarons are left out, and whether the crystal can be so doped or so heated isn't calculated.", "The remaining notes are on the crystal's structure and ground state.", "The gap of a halide in r²SCAN is typically 25 to 35% too narrow, by our tests."], "caution": "Some of these results are doubtful; see the notes after them.", "values": {"net_doping_per_cm3": [1e+18, 1e+19, 1e+20, 1e+21], "seebeck_coefficient_microvolt_per_K": {"300 K": [-526, -330, -159, -47], "600 K": [-634, -436, -246, -85], "900 K": [-683, -488, -293, -112]}, "seebeck_coefficient_with_scattering_by_density_of_states_microvolt_per_K": {"300 K": [-456, -261, -90, -42], "600 K": [-562, -366, -182, -76], "900 K": [-632, -436, -247, -107]}, "seebeck_coefficient_by_axis_microvolt_per_K": {"a": {"300 K": [-527, -331, -160, -50], "600 K": [-636, -439, -249, -88], "900 K": [-688, -492, -297, -117]}, "b": {"300 K": [-543, -349, -181, -31], "600 K": [-640, -442, -247, -60], "900 K": [-656, -476, -278, -81]}, "c": {"300 K": [-514, -318, -142, -29], "600 K": [-607, -410, -219, -54], "900 K": [-650, -454, -258, -72]}}, "conductivity_over_relaxation_time_1e18_per_ohm_m_s": {"300 K": [0.072, 0.72, 6.8, 55], "600 K": [0.064, 0.64, 6.2, 54], "900 K": [0.059, 0.59, 5.8, 52]}, "conductivity_over_relaxation_time_by_axis_1e18_per_ohm_m_s": {"a": {"300 K": [0.18, 1.8, 17, 140], "600 K": [0.16, 1.6, 16, 140], "900 K": [0.15, 1.5, 15, 140]}, "b": {"300 K": [0.009, 0.089, 0.93, 7.9], "600 K": [0.009, 0.09, 0.9, 7.2], "900 K": [0.0083, 0.082, 0.8, 6.4]}, "c": {"300 K": [0.026, 0.26, 2.3, 13], "600 K": [0.02, 0.2, 1.8, 12], "900 K": [0.016, 0.16, 1.5, 10]}}, "undoped_seebeck_coefficient_microvolt_per_K": {"900 K": -316}, "undoped_seebeck_coefficient_with_scattering_by_density_of_states_microvolt_per_K": {"900 K": -422}, "undoped_seebeck_coefficient_by_axis_microvolt_per_K": {"a": {"900 K": -431}, "b": {"900 K": 501}, "c": {"900 K": -456}}, "undoped_conductivity_over_relaxation_time_1e18_per_ohm_m_s": {"900 K": 0.0049}, "undoped_conductivity_over_relaxation_time_by_axis_1e18_per_ohm_m_s": {"a": {"900 K": 0.012}, "b": {"900 K": 0.0019}, "c": {"900 K": 0.0011}}, "undoped_carriers_of_each_sign_per_cm3": {"900 K": 5.6e+16}, "fermi_level_above_the_conduction_band_bottom_eV": {"300 K": [-0.09, -0.03, 0.05, 0.22], "600 K": [-0.25, -0.13, 0.0, 0.21], "900 K": [-0.42, -0.24, -0.06, 0.2]}, "conductivity_mass_in_electron_masses": {"300 K": [0.39, 0.39, 0.41, 0.51], "600 K": [0.44, 0.44, 0.45, 0.52], "900 K": [0.48, 0.48, 0.49, 0.54]}, "seebeck_mass_in_electron_masses": {"300 K": [1.3, 1.3, 1.4, 1.6], "600 K": [1.5, 1.5, 1.5, 1.5], "900 K": [1.5, 1.5, 1.5, 1.4]}, "highest_power_factor_over_relaxation_time_1e10_W_per_m_K2_s": {"300 K": 19, "600 K": 49, "900 K": 74}, "doping_at_that_power_factor_per_cm3": {"300 K": 3e+20, "600 K": 4e+20, "900 K": 5e+20}, "seebeck_coefficient_at_that_power_factor_microvolt_per_K": {"300 K": -107, "600 K": -148, "900 K": -161}, "gap_of_these_bands_eV": 1.34}, "structure": {"cell": {"a": 7.45, "b": 8.954, "c": 10.651}, "sites": [["In", "4a", 0, 0, 0], ["In", "8f", 0.25, 0.25, 0.25], ["Ga", "4b", 0, 0, 0.5], ["F", "8h", 0, 0.2887, 0], ["F", "16n", 0.1813, 0, 0.3739]], "relaxed_in": "r²SCAN", "starting_structure": "a calculated one from the Alexandria database"}, "ground_state": {"method": "r²SCAN", "program": "dft", "energy_above_hull_meV_per_atom": 96, "magnetic_order": "none"}, "notes_on_the_results": {"notes": ["The bands have a gap of 1.34 eV, against a gap of 1.36 eV without spin–orbit coupling.", "Within 0.3 eV of their bottom, the conduction bands have minima at a point near k = (0, 0.31, 1) (2 valleys) and at a point near k = (0, 1, 0.39) (2 valleys, 0.07 eV higher). Here k is in the reciprocal axes of the conventional cell. Valleys with a barrier of under 15 meV between them count as one.", "The undoped values hang on the gap, and the coefficient above all on the assumption that electrons and holes have the same relaxation time. At 900 K they hold only for a perfect crystal, since a real one's defects can outnumber so few carriers. At 300 and 600 K the gap is too wide for the sums to give them.", "The values without an axis are for grains of all orientations side by side. It can conduct under 5% as well along b as it does at best, so the coefficient there is of little use, and a few carriers of the other sign can set it."]}, "run_times": {"this_property": ["r²SCAN+SOC single point with band energies, 3 runs (10 atoms, 4×4×4 k-mesh): from 22 s (bands at 45 k-points) to 44 s (bands at 253 k-points) on 16 vCPUs (Intel Xeon), summing to 91 s.", "BoltzTraP2, band interpolation and Boltzmann transport (10 atoms, 5 bands, 409 irreducible k-points): 4 s on 4 vCPUs (AMD EPYC).", "BoltzTraP2, band interpolation and search for valleys (10 atoms, 5 bands, 409 irreducible k-points): 3 s on 4 vCPUs (AMD EPYC).", "Together these used 25 vCPU-minutes."]}}